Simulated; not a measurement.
{"material": "amorphous SiO₂/largely crystalline HfO₂ with an oxide layer of Ta, at 3.6×10¹⁴ cations/cm²", "family": "thinner and thicker dipole layers between amorphous silica and largely crystalline hafnia", "design": {"dopant": "Ta", "codopant": null, "share": 50, "cations": 4}, "added_cations_1e14_per_cm2": {"Ta": 3.63}, "method": "Learned potentials made this structure. NEP89 quenched the two films, and PET-MAD relaxed them, and then, with every mass set to 25 u, melted the middle of the stack at 5000 K, held it at 3200 K for 4.5 ps, cooled it to 1400 K in 9 ps and then to 100 K, and relaxed it. r²SCAN at 500 eV (PAW, Γ point, dipole correction) then relaxed it for up to 12 steps, towards 0.12 eV/Å. Atoms tagged 0 stayed where the potentials put them, and those tagged 2 moved as one body. The undoped stacks' and crystalline oxides' values were calculated beforehand in the DFT code, with the same PAW files. A threshold shift is the vacuum step of a blank, which is the same stack with a layer of HfO₂, less this stack's. The blank's layer has as many cations as this one. What HSE06 adds to the blank is taken from a blank with eight. No cell was tested for whether bonds still join the silica to the hafnia.", "check_against_measurements": "At this dose the method failed its check. With La, Al and Y, mean shifts from the blank were 0.165 V off, where predicting no shift gives 0.166, though the three came out in the measured order. From the stack with no layer, which wasn't the check's zero, they were 0.05 V off. The measured values were interpolated or scaled from other doses, and the other elements and quantities are unchecked at this one. Measured with Ta alone, in other stacks: about +0.1 V from a cap of unknown dose (Sato et al., VLSI Symposium 2008).", "limits": "There is no silicon channel, gate metal or fixed charge, and the layer was put at the interface by hand. The potentials have no explicit long-range electrostatics. PET-MAD's energies favour large dipoles more than r²SCAN's do, so it probably exaggerates differences between layers. The slab's free faces can set its gap. The melt's height is fixed by an assumed volume for each oxide, which the added thickness mostly repeats.", "note": "This is one small glass. Its step scatters from glass to glass by 0.6 to 1.2 V, depending on the layer, so only the mean of many is a prediction. A state's shares are as the DFT code divides it among the atoms, and another division would give other shares.", "zero_of_the_shifts": "The blank only adds HfO₂ to HfO₂, which should shift nothing, yet its vacuum step lies 0.21 ± 0.05 V from that of the stack with no layer, for an unknown cause. So the zero of these shifts is unsure by about that much, and those from the blank were mostly more negative than the measured ones.", "threshold_shift_of_all_cells_V": {"mean": -0.264, "standard_error": 0.068, "cells": 128, "mean_from_the_stack_with_no_layer": -0.051}, "r2SCAN": {"vacuum_step_hafnia_less_silica_eV": -0.975, "slab_gap_eV": 4.011, "highest_filled_state_shares": {"Si": 0.0, "O": 0.93, "Hf": 0.05, "Ta": 0.01}, "lowest_empty_state_shares": {"Si": 0.0, "O": 0.34, "Hf": 0.13, "Ta": 0.52}, "threshold_shift_V": -0.206, "largest_force_left_eV_per_angstrom": 0.622, "dopants": {"Ta": {"effective_coordination_number": 5.17, "oxygen_bond_angstrom": 1.944, "share_of_its_oxygens_on_Si": 0.16, "share_of_its_oxygens_on_Hf": 0.79}}, "Si_O_Si_bridges": 43, "oxygens_on_one_Si": 9, "O_O_bonds": 0}, "structure_from_the_learned_potentials": {"cell_angstrom": [10.5, 10.5, 28.0], "elements": "Si O O O O O O O O O Si Si O Si O O O O O Si O O Si Si Si O O Si O O O O O Si Si Si Si O O O Si O Si O O Si O Si O O O O O O O Si Si O O Si O Si Si O O Si O O O O O Si Hf Hf O Hf Hf O O O Hf O Hf O O O O O O O O O O O Hf Hf O O O O O O O O O O O Hf O O O Hf O Hf Hf O Hf O O Hf O Hf Hf O O Hf O O Hf O O Hf Hf O Hf O O O Hf O Hf O O Hf Ta Ta O Ta O O O O O Ta O O O O", "tags": "01001000000011111010000110011010001111010101011010101011001001100001111011121212221222222221112211222112122112121211121212221112211121211112122111111111111111", "positions_angstrom": [[1.001, 0.464, 6.212], [0.838, 7.202, 12.022], [0.733, 9.462, 5.585], [10.414, 1.648, 5.87], [2.573, 9.147, 11.992], [9.079, 9.995, 8.549], [3.467, 5.588, 7.424], [7.79, 6.24, 5.224], [2.524, 7.428, 5.599], [0.857, 7.606, 7.537], [3.625, 1.691, 6.676], [9.263, 5.832, 5.807], [9.456, 1.768, 12.37], [4.08, 9.491, 11.596], [6.875, 1.277, 12.074], [7.688, 3.786, 12.189], [6.709, 6.327, 11.665], [1.061, 4.887, 7.773], [0.501, 9.132, 13.749], [0.24, 6.236, 8.167], [2.949, 3.075, 7.162], [9.174, 3.035, 7.903], [0.988, 7.881, 5.934], [7.799, 5.185, 11.336], [2.17, 4.079, 11.21], [4.939, 6.402, 5.276], [7.831, 2.153, 5.846], [9.963, 9.0, 15.003], [10.482, 6.673, 9.666], [4.55, 7.909, 7.356], [5.001, 1.76, 10.227], [6.599, 3.22, 7.903], [0.977, 0.293, 7.818], [2.572, 4.368, 8.036], [8.107, 2.243, 11.678], [0.05, 10.406, 9.072], [0.057, 6.127, 11.174], [7.327, 8.852, 10.377], [10.41, 6.859, 5.214], [5.164, 8.333, 11.953], [3.802, 6.824, 6.391], [8.128, 2.271, 10.051], [9.294, 2.764, 6.28], [7.84, 4.776, 9.739], [5.089, 1.95, 6.008], [6.248, 7.703, 10.935], [1.97, 2.647, 11.912], [7.906, 3.385, 8.881], [2.775, 5.125, 12.333], [3.947, 0.714, 7.909], [4.476, 0.322, 12.414], [9.305, 6.053, 7.431], [0.465, 10.464, 10.522], [6.349, 5.993, 7.386], [2.79, 4.133, 9.661], [5.298, 1.58, 11.828], [7.565, 9.588, 8.88], [6.233, 4.165, 5.449], [0.644, 4.637, 11.035], [6.339, 5.727, 5.779], [6.504, 0.295, 8.654], [4.943, 0.521, 9.165], [1.613, 8.261, 12.938], [2.498, 0.951, 5.764], [7.126, 8.416, 7.861], [6.422, 2.822, 6.316], [9.533, 4.225, 5.554], [9.113, 5.962, 11.817], [5.524, 7.133, 9.613], [0.685, 1.288, 15.018], [4.311, 9.777, 9.999], [5.906, 7.376, 8.091], [1.848, 2.508, 18.723], [8.878, 8.763, 18.672], [3.076, 9.106, 16.731], [8.863, 7.09, 22.357], [5.45, 3.174, 18.675], [1.859, 8.344, 20.773], [6.728, 2.305, 15.016], [1.862, 0.369, 20.968], [3.612, 9.756, 21.257], [5.361, 8.344, 20.775], [9.041, 3.382, 18.515], [0.115, 5.94, 22.781], [3.611, 3.133, 22.728], [8.862, 5.617, 20.971], [0.112, 8.38, 22.73], [5.36, 3.093, 20.772], [7.108, 3.132, 22.727], [7.111, 8.382, 22.732], [3.613, 0.693, 22.781], [7.26, 5.306, 15.185], [6.706, 1.848, 17.974], [10.395, 1.85, 18.531], [3.612, 4.505, 21.256], [0.112, 9.754, 21.259], [8.922, 7.106, 17.711], [3.48, 7.195, 18.704], [0.112, 3.131, 22.726], [7.111, 0.692, 22.786], [1.862, 3.094, 20.772], [1.052, 6.815, 17.805], [3.881, 1.815, 18.428], [3.612, 5.942, 22.784], [3.656, 4.357, 19.133], [8.861, 8.344, 20.775], [5.364, 0.368, 20.967], [10.427, 0.705, 16.74], [1.84, 0.673, 17.614], [5.361, 5.619, 20.968], [0.097, 4.342, 19.181], [7.111, 9.755, 21.261], [0.282, 9.154, 16.456], [1.863, 7.089, 22.355], [7.237, 0.759, 16.411], [8.857, 2.214, 16.5], [1.96, 8.633, 18.372], [8.861, 0.368, 20.972], [2.7, 3.574, 14.52], [5.362, 1.84, 22.355], [9.994, 3.792, 14.05], [8.862, 1.84, 22.356], [5.361, 7.09, 22.357], [7.11, 5.943, 22.781], [0.215, 9.426, 19.162], [4.642, 2.989, 14.599], [5.913, 7.084, 17.214], [0.112, 0.692, 22.782], [1.863, 1.841, 22.355], [5.266, 4.032, 16.759], [1.157, 5.69, 15.4], [2.636, 5.515, 17.766], [7.11, 4.505, 21.256], [1.89, 3.731, 17.276], [0.113, 4.505, 21.256], [3.655, 9.721, 19.103], [7.181, 4.229, 19.107], [4.782, 5.146, 14.283], [5.211, 8.428, 18.569], [1.864, 5.619, 20.965], [0.584, 2.318, 13.362], [3.608, 8.383, 22.727], [8.861, 3.094, 20.773], [8.372, 3.625, 15.083], [5.625, 5.696, 15.998], [2.778, 5.502, 14.253], [3.608, 6.06, 16.132], [3.765, 0.326, 17.087], [5.585, 10.034, 17.117], [8.817, 10.151, 15.109], [8.628, 10.41, 17.598], [6.996, 9.15, 19.212], [9.483, 7.42, 15.062], [10.158, 6.319, 16.453], [2.579, 7.391, 13.898], [4.87, 2.848, 12.692], [4.09, 1.293, 15.548], [9.283, 4.646, 16.733]]}, "structure_after_r2SCAN": {"cell_angstrom": [10.5, 10.5, 28.0], "elements": "Si O O O O O O O O O Si Si O Si O O O O O Si O O Si Si Si O O Si O O O O O Si Si Si Si O O O Si O Si O O Si O Si O O O O O O O Si Si O O Si O Si Si O O Si O O O O O Si Hf Hf O Hf Hf O O O Hf O Hf O O O O O O O O O O O Hf Hf O O O O O O O O O O O Hf O O O Hf O Hf Hf O Hf O O Hf O Hf Hf O O Hf O O Hf O O Hf Hf O Hf O O O Hf O Hf O O Hf Ta Ta O Ta O O O O O Ta O O O O", "tags": "01001000000011111010000110011010001111010101011010101011001001100001111011121212221222222221112211222112122112121211121212221112211121211112122111111111111111", "positions_angstrom": [[1.001, 0.464, 6.212], [0.904, 7.034, 12.086], [0.733, 9.462, 5.585], [10.414, 1.648, 5.87], [2.567, 8.985, 11.555], [9.079, 9.995, 8.549], [3.467, 5.588, 7.424], [7.79, 6.24, 5.224], [2.524, 7.428, 5.599], [0.857, 7.606, 7.537], [3.625, 1.691, 6.676], [9.263, 5.832, 5.807], [9.244, 1.599, 12.363], [4.106, 9.423, 11.463], [6.733, 1.149, 11.959], [7.615, 3.722, 12.128], [6.889, 6.385, 11.64], [1.061, 4.887, 7.773], [0.744, 9.243, 13.462], [0.24, 6.236, 8.167], [2.949, 3.075, 7.162], [9.174, 3.035, 7.903], [0.988, 7.881, 5.934], [7.851, 5.132, 11.322], [2.383, 4.034, 11.153], [4.939, 6.402, 5.276], [7.831, 2.153, 5.846], [10.286, 9.1, 14.788], [10.513, 6.601, 9.696], [4.55, 7.909, 7.356], [4.902, 1.761, 10.162], [6.599, 3.22, 7.903], [0.977, 0.293, 7.818], [2.572, 4.368, 8.036], [7.956, 2.153, 11.643], [-0.021, 10.632, 9.064], [0.164, 5.978, 11.178], [7.393, 8.864, 10.369], [10.41, 6.859, 5.214], [5.236, 8.348, 11.934], [3.802, 6.824, 6.391], [8.068, 2.237, 10.017], [9.294, 2.764, 6.28], [7.876, 4.776, 9.718], [5.089, 1.95, 6.008], [6.329, 7.715, 10.922], [2.234, 2.551, 11.751], [7.906, 3.385, 8.881], [3.086, 5.073, 12.208], [3.947, 0.714, 7.909], [4.292, 0.294, 12.298], [9.305, 6.053, 7.431], [0.379, 11.053, 10.484], [6.349, 5.993, 7.386], [2.938, 4.126, 9.6], [5.166, 1.541, 11.754], [7.565, 9.588, 8.88], [6.233, 4.165, 5.449], [0.85, 4.554, 10.975], [6.339, 5.727, 5.779], [6.504, 0.295, 8.654], [4.957, 0.518, 9.127], [1.784, 8.203, 12.743], [2.498, 0.951, 5.764], [7.126, 8.416, 7.861], [6.422, 2.822, 6.316], [9.533, 4.225, 5.554], [9.245, 5.709, 11.84], [5.579, 7.118, 9.625], [1.078, 1.212, 14.603], [4.45, 9.699, 9.899], [5.906, 7.376, 8.091], [2.647, 2.781, 18.437], [9.719, 9.03, 18.344], [3.656, 9.379, 16.519], [9.683, 7.373, 22.055], [6.232, 3.451, 18.364], [2.679, 8.627, 20.471], [7.443, 2.506, 14.762], [2.682, 0.652, 20.665], [4.432, 10.039, 20.954], [6.182, 8.627, 20.473], [9.822, 3.623, 18.247], [0.935, 6.223, 22.478], [4.432, 3.416, 22.426], [9.682, 5.9, 20.669], [0.932, 8.663, 22.427], [6.18, 3.376, 20.469], [7.928, 3.415, 22.425], [7.931, 8.665, 22.43], [4.433, 0.976, 22.479], [7.952, 5.466, 14.788], [7.377, 2.078, 17.65], [11.184, 2.124, 18.295], [4.432, 4.788, 20.954], [0.932, 10.038, 20.957], [9.705, 7.249, 17.622], [4.333, 7.395, 18.454], [0.932, 3.415, 22.424], [7.931, 0.976, 22.484], [2.682, 3.378, 20.469], [1.856, 7.054, 17.57], [4.643, 2.051, 18.175], [4.433, 6.225, 22.482], [4.442, 4.61, 18.832], [9.681, 8.627, 20.473], [6.184, 0.652, 20.665], [11.16, 0.936, 16.511], [2.601, 1.099, 17.164], [6.181, 5.902, 20.666], [0.822, 4.669, 18.876], [7.931, 10.038, 20.959], [0.648, 9.343, 16.187], [2.683, 7.372, 22.053], [7.919, 0.909, 16.111], [9.607, 2.381, 16.2], [2.799, 8.758, 18.236], [9.681, 0.651, 20.67], [3.539, 3.872, 14.664], [6.182, 2.123, 22.053], [10.554, 3.556, 13.556], [9.682, 2.123, 22.054], [6.181, 7.373, 22.055], [7.93, 6.226, 22.479], [1.054, 9.731, 18.832], [5.385, 3.212, 14.439], [6.716, 7.32, 16.873], [0.932, 0.976, 22.48], [2.683, 2.125, 22.052], [6.008, 4.362, 16.458], [1.846, 5.849, 15.257], [3.447, 5.773, 17.436], [7.93, 4.789, 20.954], [2.603, 4.029, 17.044], [0.933, 4.788, 20.954], [4.482, 9.955, 18.811], [7.968, 4.47, 18.812], [5.445, 5.409, 13.915], [6.073, 8.634, 18.274], [2.685, 5.903, 20.663], [0.674, 1.842, 12.798], [4.428, 8.666, 22.424], [9.681, 3.377, 20.471], [9.089, 3.755, 14.785], [6.363, 5.992, 15.594], [3.41, 5.647, 14.04], [4.354, 6.407, 15.799], [4.502, 0.54, 16.868], [6.315, 10.179, 16.847], [8.989, 10.058, 14.839], [9.36, 10.724, 17.35], [7.834, 9.383, 18.905], [10.041, 7.461, 14.902], [10.855, 6.487, 16.297], [2.928, 7.53, 13.64], [4.946, 2.868, 12.582], [4.946, 1.47, 15.325], [9.973, 4.817, 16.432]]}, "run_times": ["melt and quench of 2 cells with the learned potential PET-MAD, 64 runs (158 atoms): 1,997 to 5,531 s each on 4 vCPUs (AMD EPYC, Intel Xeon).", "r²SCAN relaxation, 128 runs (158 atoms): 118 to 1,079 s each on 16 vCPUs (AMD EPYC, Intel Xeon).", "HSE06 single point, 4 runs (158 atoms): 459 to 984 s each on 16 vCPUs (AMD EPYC, Intel Xeon)."]}